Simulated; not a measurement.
{"formula": "Ca2Ni6P5", "space_group": "I4/mmm", "property": "Bader charges", "method": {"name": "r²SCAN, with Bader's analysis of the density", "program": "our DFT code", "known_error": "In our tests on over 100 crystals, our DFT code's and VASP's mean charges of an element differed by 0.01 e in the median, and by about 0.3 e at most, in perchlorates, where our DFT code's match a calculation with all the electrons."}, "notes": ["Sites are numbered by element in the order of the structure's list, and are given only where an element's atoms differ by 0.05 e or more.", "A Bader charge is not an oxidation state: in a salt it's usually smaller, and in an alloy it also counts how the atoms share the space.", "Our own script averages the atoms' charges, and gives any maximum of the density on a bond between two like atoms of a non-metal or metalloid to those atoms.", "Electrons between the atoms, as in an electride, count as an atom's unless the density has a maximum there."], "values": {"mean_charges_e": {"Ca": 1.36, "Ni": 0.09, "P": -0.65}, "charges_of_unlike_sites_e": {"Ni1": 0.02, "Ni2": 0.12, "P1": -0.47, "P2": -0.72, "P3": -0.68}, "mean_basin_volumes_Å3": {"Ca": 11.7, "Ni": 11.6, "P": 16.5}}, "structure": {"cell": {"a": 3.846, "c": 23.719}, "sites": [["Ca", "4e", 0, 0, 0.1519], ["Ni", "4d", 0, 0.5, 0.25], ["Ni", "8g", 0, 0.5, 0.0533], ["P", "2a", 0, 0, 0], ["P", "4e", 0, 0, 0.3002], ["P", "4e", 0, 0, 0.3978]], "relaxed_in": "r²SCAN", "starting_structure": "a calculated one, made by putting other elements into a structure from the Materials Project or the Crystallography Open Database and relaxing it with the learned potential PET-OMat"}, "ground_state": {"method": "r²SCAN", "program": "our DFT code", "energy_above_hull_meV_per_atom": 16, "magnetic_order": "none"}, "run_times": {"this_property": ["Our DFT code, r²SCAN single point with Bader charges (13 atoms, 675 k-points): 40 s on 4 vCPUs (AMD EPYC)."]}}